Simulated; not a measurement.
{"formula": "CoRh2Ga3", "space_group": "P4/mmm", "property": "magnetic moments under pressure", "method": {"name": "r²SCAN, from cells of slightly less and more volume with the shape and atoms relaxed, at 0 K", "program": "dft", "known_error": "In our tests of r²SCAN on three strongly magnetic metals, the net moment's fall with pressure was within 12% of the measured one in two of them, but three times too small in YFe₂, and in 29 crystals whose d ln m/d ln V was 1 or more, another meta-GGA found no magnetic order in half, and typically differed by a factor of two in the rest."}, "notes": ["The remaining notes are on the crystal's structure and ground state.", "r²SCAN puts the magnetic metals Cr, Fe and Co too low in energy beside many of their compounds, so one that has been made can seem unstable, most of all where that element is among its competing phases.", "r²SCAN can give a metal moments that are too large, or that the real one lacks, and can choose the wrong order."], "caution": "The crystal's structure or ground state is in some doubt; see the notes after the results.", "structure": {"cell": {"a": 2.955, "c": 8.912}, "sites": [["Co", "1a", 0, 0, 0], ["Rh", "2g", 0, 0, 0.3291], ["Ga", "1d", 0.5, 0.5, 0.5], ["Ga", "2h", 0.5, 0.5, 0.155]], "relaxed_in": "r²SCAN", "starting_structure": "a calculated one from the Alexandria database"}, "values": {"log_moment_slope_with_log_volume": 2.2, "hydrostatic_bulk_modulus_GPa": 195}, "ground_state": {"method": "r²SCAN", "program": "dft", "energy_above_hull_meV_per_atom": 2, "magnetic_order": "antiferromagnetic", "kind_of_order_is_decided_in_this_method": false}, "notes_on_the_results": {"notes": ["With 2% less and more volume (steps of 0.02 in ln V), and the shape and atoms relaxed, in the same magnetic order, the pressure changes by +4.08 and −3.70 GPa, which is a bulk modulus of 195 GPa. Each 1% of volume changes a by 0.32% and c by 0.37%.", "The integral of the spin density's size, which is 0.24 μB per atom, changes by −4.42% when squeezed and by +4.40% when stretched, so d ln m/d ln V is 2.20.", "The remaining notes are on the crystal's structure and ground state.", "The magnetic order is undecided, since the lowest states are too close to rank with confidence.", "In its magnetic order, a distortion strains the crystal by up to 0.3%, which is averaged out in the structure that is given."]}, "run_times": {"this_property": ["r²SCAN relaxation in a fixed cell, 8 runs (12 atoms, 528 k-points, spin-polarised): from 18 s to 27 s (both of those: 3 steps) on 16 vCPUs (AMD EPYC), summing to 2.8 min."]}}